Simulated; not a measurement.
{"formula": "InAlN2", "space_group": "Pna2_1", "property": "barrier to an ion's migration", "of": {"ion": "Al", "charge": 3, "mechanism": "vacancy", "path": "the easiest"}, "method": {"name": "r²SCAN in a supercell, on paths from nudged elastic bands in the learned potential PET-MAD", "program": "The DFT code, with UPET 0.3.1 and ASE 3.30 for the paths"}, "notes": ["The barrier is the least energy, above the lowest form of one isolated vacancy, at which the hops that were found join into an endless path. The energy to make the vacancy, its binding to other defects, and zero-point motion are left out.", "The supercell has 64 atoms and repeats every 10.3 Å, with the crystal's lattice held. The vacancy is made by removing Al³⁺, against a uniform background charge, so no polaron goes with it. A real vacancy may take a lower charge than that.", "The potential's own figures and the size corrections come from structures that the learned potential PET-MAD relaxed and DFT didn't. The potential was trained on r²SCAN, and has no notion of charge.", "Each energy has its own size correction, for the strain between the defect and its periodic copies, which the potential finds in a cell of 256 atoms. By a sum over point charges, the charge's interaction with its copies makes the barrier too high by about 1.6 eV divided by the static permittivity, which wasn't calculated.", "Fixed settings of the search for hops, unless a run says otherwise: BFGS relaxes the defect's forms to 0.015 eV/Å or for 150 steps, whichever comes first. Each hop is first relaxed halfway along, in up to 5 of the roomiest ways past the atoms in between. Only hops that may bear on a barrier, and a few more, get a band, by one of those ways. Another way gets one only if its middle lies below that band's top, so a lower way can be missed. A band starts with 5 to 9 images between its ends, and has springs of 1 eV/Å² and the improved tangent. FIRE moves it to 0.3 eV/Å or for 25 steps, and then, with its top image climbing and looser limits for the others, to 0.04 eV/Å or for 80 steps. A band that passes a resting place is split there. A top image that hasn't settled is then moved on its own, by BFGS. A hop is given up if its ends relax to other places, if over 0.12 eV/Å is left on its top image, or if an atom jumps over 2.2 Å between images. In a larger cell BFGS relaxes each form and saddle to 0.01 eV/Å or for 110 steps, with a saddle kept from moving along its band. Any band still running 120 minutes into the search is stopped, and so is any relaxation at 180 minutes.", "Fixed settings of DFT's correction of a hop: it takes up to 10 quasi-Newton steps, which start from the potential's force constants and move no atom over 0.2 Å. They end once the next is predicted to change the energy by under 0.02 eV, or 0.06 after the last that is allowed, and that change is added. A saddle whose first forces reach 0.15 eV/Å (rms) is also tested by a step off it, if any step is left.", "The remaining notes are on the crystal's structure and ground state.", "The gap in r²SCAN is typically 20 to 30% too narrow, by our tests."], "caution": "Some of these results are doubtful; see the notes after them.", "values": {"barrier_eV": 3.18, "path_crosses_the_crystal": "along a", "hops_calculated_in_DFT": [{"between": "two Al sites", "length_Å": 3.3, "direction": "along ⟨210⟩", "saddle_above_the_lowest_form_eV": 3.18}, {"between": "two Al sites", "length_Å": 3.27, "saddle_above_the_lowest_form_eV": 3.26}], "neighbours_of_the_moving_ion": {"at_the_limiting_saddle": "1 N at 1.75 Å", "nearest_other_atom_there": "N at 2.10 Å", "nearest_N_there_had_they_not_moved": "1.47 Å", "nearest_N_when_it_is_on_its_lattice_site": "4 at 1.90 Å"}, "size_correction_in_the_barrier_eV": -0.08, "by_the_learned_potential_alone": {"barrier_eV": 3.1, "energies_along_the_limiting_hop_without_size_correction_eV": [0.0, 0.79, 2.23, 2.84, 3.18, 2.88, 2.06, 0.71, 0.0], "limiting_hop_bows_by_Å": 0.6}}, "structure": {"cell": {"a": 5.714, "b": 6.646, "c": 5.359}, "sites": [["In", "4a", 0.0908, 0.1235, 0], ["Al", "4a", 0.0761, 0.6256, 0.0028], ["N", "4a", 0.0596, 0.6032, 0.3545], ["N", "4a", 0.1042, 0.147, 0.4061]], "relaxed_in": "r²SCAN", "starting_structure": "a calculated one from the Materials Project"}, "ground_state": {"method": "r²SCAN", "program": "dft", "energy_above_hull_meV_per_atom": 14, "magnetic_order": "none"}, "notes_on_the_results": {"notes": ["On the potential's vacancy and saddle, r²SCAN found forces of 0.62 eV/Å (rms). Relaxing them in r²SCAN moved atoms by up to 0.33 Å. That took 2 steps for the vacancy and 3 steps for the saddle.", "Joining hops into one network in all three directions takes 3.26 eV, by a calculation that rests partly on structures which only the potential relaxed.", "The potential's own barrier is rough, as any over 3 eV is, since a potential learns few cells that are so squeezed.", "In the supercell the potential has 3.18 eV for the saddle that limits its own easiest path, and on the same structures, with no atom moved, a second potential, PET-OMat, has 2.95 eV.", "The search follows a limited number of forms and hops, and can miss a lower path. Of 4 candidate hops, 2 were followed to a saddle."]}, "run_times": {"this_property": ["The learned potential PET-MAD, relaxations and nudged elastic bands for a vacancy's hops, then single points of the smaller cell in PET-OMat (63 atoms, at least 2 paths, minima and saddles relaxed again with 255 atoms): 3.4 min on 16 vCPUs (AMD EPYC).", "The learned potential PET-MAD, finite-difference Hessian to precondition DFT's steps, 3 runs (63 atoms): 36 to 38 s each on 4 vCPUs (Intel Xeon), summing to 1.9 min.", "r²SCAN single point, 13 runs (63 atoms, 1 k-point, charged cell): 10 to 21 s each on 4 vCPUs (AMD EPYC), summing to 3.3 min.", "Together these used 75 vCPU-minutes."]}}